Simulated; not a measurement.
{"formula": "SnO2", "space_group": "P4_2/mnm", "property": "the elastic constants, and the bulk, shear and Young's moduli", "method": {"name": "small strains, starting from the crystal as relaxed in r²SCAN", "program": "our DFT code", "run_in": "r²SCAN", "as_run": ["Our DFT code strained the relaxed crystal, in r²SCAN."], "in_general": "The cell is strained slightly along each independent direction, its atoms are relaxed, and the elastic constants are read from the stresses, in the ground state's own method and magnetic order. The moduli are Hill's means for a dense polycrystal at 0 K. They say how a perfect crystal gives at first, and nothing of when it yields or breaks. Our DFT code, VASP or ABINIT gives the forces and stresses, and our own scripts fit the constants to them. Outside our DFT code they also relax the atoms, and they correct VASP's stress for its cutoff."}, "notes": ["Our DFT code strained the relaxed crystal, in r²SCAN."], "structure": {"cell": {"a": 4.76, "c": 3.201}, "sites": [["Sn", "2a", 0, 0, 0], ["O", "4f", 0.3059, 0.3059, 0]], "relaxed_in": "r²SCAN", "starting_structure": "a measured one from the Crystallography Open Database"}, "values": {"bulk_modulus_in_GPa": 207, "shear_modulus_in_GPa": 98, "Young's_modulus_in_GPa": 255}, "notes_on_the_results": {"notes": ["Elastic constants in GPa (atoms relaxed under strains of about 1%, x along a and y in the plane of a and b): C₁₁ = 254, C₁₂ = 174, C₁₃ = 152, C₃₃ = 438, C₄₄ = 99.6, C₆₆ = 205.", "A polycrystal, by Hill's mean: bulk modulus 207 GPa, shear modulus 98.4 GPa, Young's modulus 255 GPa, Poisson's ratio 0.30."]}, "run_times": {"this_calculation": ["Our DFT code, r²SCAN relaxation in a fixed cell for the elastic constants, 4 runs (6 atoms, 250 k-points): from 11 s to 28 s (both of those: 3 steps) on 4 vCPUs (Intel Xeon), summing to 72 s."]}}